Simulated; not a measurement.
{"formula": "BiAsSe3", "space_group": "R3m", "property": "Seebeck coefficient against doping and temperature", "of": {"carriers": "holes"}, "method": {"name": "Boltzmann equation at a constant relaxation time, on HSE06's bands with spin–orbit coupling, as our own script fitted them to its levels and r²SCAN's", "program": "The DFT code and BoltzTraP2 26.3.1", "known_error": "In our tests on 16 doped crystals with gaps under 1 eV in r²SCAN, it missed 66 measured coefficients by 20 μV/K in the median, and nine in ten by under 70. Our checks add no k-points between the lines that a note describes, so a value can occasionally be off by several times what they show, above all where many bands cross near an edge, as in a supercell."}, "notes": ["The undoped values hang on the gap, and the coefficient above all on the assumption that electrons and holes have the same relaxation time. At 300 K they hold only for a perfect crystal, since a real one's defects can outnumber so few carriers.", "Each mass is that of one parabolic band with as many holes and the same conductivity or Seebeck coefficient. Those are of the holes alone, and count the undoped crystal's own among them.", "The values without an axis are for grains of all orientations side by side.", "While one sign of carrier conducts, the coefficient depends on how the relaxation time changes with energy, and not on its length. The second set of values has scattering in proportion to the density of states, which in doped crystals missed measurements by more, nearly always falling short, and sometimes had the wrong sign.", "The highest power factor is sought among the dopings of 10¹⁷ to 10²¹ per cm³ that give the coefficient the carriers' own sign, and leave the Fermi level within 0.5 eV of the gap.", "Doping only moves the Fermi level in the static crystal's bands, which is crude at 10²¹ per cm³. Phonon drag and polarons are left out, and whether the crystal can be so doped or so heated isn't calculated.", "The remaining notes are on the crystal's structure and ground state.", "The ground state's two gaps alone don't show whether spin–orbit coupling has inverted the bands.", "Without spin–orbit coupling, the gap in r²SCAN+rVV10 of a compound of Pb, Bi or Po can be far wider than the real one, as it is in PbTe and Bi₂Te₃.", "With spin–orbit coupling a gap in r²SCAN+rVV10 is usually too narrow, unless the bands are inverted, so it needn't be nearer the real one than the gap without."], "caution": "Some of these results are doubtful; see the notes after them.", "values": {"net_doping_per_cm3": [1e+18, 1e+19, 1e+20, 1e+21], "seebeck_coefficient_microvolt_per_K": {"300 K": [466, 288, 161, 42], "600 K": [475, 425, 243, 87], "900 K": [-13, 360, 297, 130]}, "seebeck_coefficient_with_scattering_by_density_of_states_microvolt_per_K": {"300 K": [340, 150, 44, 17], "600 K": [-64, 272, 123, 39], "900 K": [-265, -108, 173, 63]}, "seebeck_coefficient_by_axis_microvolt_per_K": {"a": {"300 K": [467, 288, 159, 41], "600 K": [451, 423, 241, 87], "900 K": [-61, 336, 296, 130]}, "c": {"300 K": [461, 287, 166, 45], "600 K": [554, 431, 248, 88], "900 K": [242, 440, 301, 129]}}, "conductivity_over_relaxation_time_1e18_per_ohm_m_s": {"300 K": [0.065, 0.64, 6.2, 44], "600 K": [0.067, 0.56, 5.3, 41], "900 K": [0.39, 0.58, 4.6, 37]}, "conductivity_over_relaxation_time_by_axis_1e18_per_ohm_m_s": {"a": {"300 K": [0.074, 0.73, 7.0, 49], "600 K": [0.077, 0.63, 6.0, 45], "900 K": [0.49, 0.67, 5.2, 42]}, "c": {"300 K": [0.048, 0.47, 4.5, 35], "600 K": [0.047, 0.41, 4.0, 32], "900 K": [0.18, 0.4, 3.5, 29]}}, "undoped_seebeck_coefficient_microvolt_per_K": {"300 K": -236, "600 K": -115, "900 K": -81}, "undoped_seebeck_coefficient_with_scattering_by_density_of_states_microvolt_per_K": {"300 K": -660, "600 K": -388, "900 K": -263}, "undoped_seebeck_coefficient_by_axis_microvolt_per_K": {"a": {"300 K": -291, "600 K": -163, "900 K": -124}, "c": {"300 K": null, "600 K": 141, "900 K": 174}}, "undoped_conductivity_over_relaxation_time_1e18_per_ohm_m_s": {"300 K": 0.00016, "600 K": 0.046, "900 K": 0.41}, "undoped_conductivity_over_relaxation_time_by_axis_1e18_per_ohm_m_s": {"a": {"300 K": 0.00019, "600 K": 0.058, "900 K": 0.53}, "c": {"300 K": 8.6e-05, "600 K": 0.021, "900 K": 0.18}}, "undoped_carriers_of_each_sign_per_cm3": {"300 K": 810000000000000.0, "600 K": 2.6e+17, "900 K": 2.7e+18}, "fermi_level_below_the_valence_band_top_eV": {"300 K": [-0.06, 0.0, 0.09, 0.25], "600 K": [-0.21, -0.09, 0.04, 0.24], "900 K": [-0.3, -0.21, -0.03, 0.21]}, "conductivity_mass_in_electron_masses": {"300 K": [0.43, 0.44, 0.46, 0.64], "600 K": [0.5, 0.51, 0.53, 0.69], "900 K": [0.6, 0.6, 0.61, 0.75]}, "seebeck_mass_in_electron_masses": {"300 K": [0.81, 0.92, 1.5, 1.4], "600 K": [1.4, 1.4, 1.5, 1.5], "900 K": [1.5, 1.5, 1.6, 1.7]}, "highest_power_factor_over_relaxation_time_1e10_W_per_m_K2_s": {"300 K": 18, "600 K": 40, "900 K": 64}, "doping_at_that_power_factor_per_cm3": {"300 K": 2e+20, "600 K": 3e+20, "900 K": 7e+20}, "seebeck_coefficient_at_that_power_factor_microvolt_per_K": {"300 K": 120, "600 K": 154, "900 K": 154}, "gap_of_these_bands_eV": 0.46}, "structure": {"cell": {"a": 3.954, "c": 28.77}, "sites": [["Bi", "3a", 0, 0, 0], ["As", "3a", 0, 0, 0.2044], ["Se", "3a", 0, 0, 0.3912], ["Se", "3a", 0, 0, 0.5966], ["Se", "3a", 0, 0, 0.8237]], "relaxed_in": "r²SCAN+rVV10", "starting_structure": "a calculated one, made by putting other elements into a structure from the Materials Project or the Crystallography Open Database and relaxing it with the learned potential PET-OMat"}, "ground_state": {"method": "r²SCAN+rVV10", "program": "dft", "energy_above_hull_meV_per_atom": 53, "magnetic_order": "none"}, "notes_on_the_results": {"notes": ["The bands are r²SCAN's, corrected by a fit to HSE06's own levels at 41 k-points. Near the edges the fit misses a point that is left out of it by about 2 meV, on average.", "The bands have a gap of 0.46 eV, against a gap of 0.32 eV in r²SCAN with spin–orbit coupling.", "Within 0.3 eV of their top, the valence bands have maxima at a point near k = (0.01, 0.02, 0.02) (one valley, in one spin–orbit branch) and at a point near k = (0, 0.09, 1.1) (6 valleys, in one spin–orbit branch, 0.10 eV lower). Here k is in the reciprocal axes of the conventional cell. Valleys with a barrier of under 15 meV between them count as one. Where the coupling parts the spins, a valley that is named for a point may lie beside it. Where two bands cross, the interpolation can make the crossing look like a valley.", "The sums count the calculated bands' states within 1.2 eV of the band edges, with BoltzTraP2's limit on the Fermi function's argument (fd._FD_XMAX) set to 60. For the second set, our script finds the mean squared velocity at each energy in bins of 0.005 meV, on up to eight randomly shifted k-meshes.", "BoltzTraP2 interpolated the bands from 1,600 k-points that symmetry leaves distinct, and misses further points near the edges by about 2 meV. The crystal's lattice planes lie up to 9.6 Å apart, so each k-point near a band edge was put on a line of 16 across the zone, at right angles to those planes. As a check, the sums were repeated with lines of half as many, and with a Fourier series that is smoother from one line to the next, each time with other random shifts. That changes the given tables of Seebeck coefficients and conductivities by 5% or less, with a coefficient's size taken as at least 86 μV/K and at most 500. Any that it changes by over 5%, or doesn't give, is null, as is an axis's coefficient wherever its conductivity is. So is any mass or power factor that rests on one, or itself changes by over 10%, or whose best doping isn't settled.", "The undoped crystal's own electrons and holes change the coefficient by 10 μV/K or more up to 10¹⁸ per cm³ at 600 K and up to 10¹⁹ at 900 K, and the second set's often at heavier doping and lower temperature too. Those values, of which some even have their sign reversed, hang on the gap, and on giving electrons and holes the same relaxation time."]}, "run_times": {"this_property": ["r²SCAN single point (5 atoms, 100 k-points): 7 s on 4 vCPUs (Intel Xeon Platinum 8259CL).", "r²SCAN single point (5 atoms, 392 k-points): 14 s on 4 vCPUs (AMD EPYC).", "r²SCAN single point with band energies, 2 runs (5 atoms, 242 k-points): 11 s (bands at 15 k-points) and 18 s (bands at 104 k-points) on 4 vCPUs (AMD EPYC).", "r²SCAN+SOC single point with band energies, 3 runs (5 atoms, 169 k-points): from 12 s (bands at 48 k-points) to 23 s (bands at 145 k-points) on 16 vCPUs (AMD EPYC), summing to 52 s.", "r²SCAN+SOC single point with band energies, 3 runs (5 atoms, 169 k-points): from 18 s (bands at 8 k-points) to 21 s (bands at 16 k-points) on 4 vCPUs (AMD EPYC), summing to 57 s.", "Gaussian-process model of a hybrid's correction to the bands, 3 runs: 1 to 2 s each on 4 vCPUs (AMD EPYC), summing to 5 s.", "HSE06+SOC single point with band energies, 2 runs (5 atoms, 49 k-points, light settings): 1.8 min (bands at 15 k-points) and 2.6 min (bands at 18 k-points) on 16 vCPUs (AMD EPYC).", "r²SCAN+SOC single point with band energies, 8 runs (5 atoms, 169 k-points): from 43 s to 70 s (both of those: bands at 161 k-points) on 16 vCPUs (Intel Xeon), summing to 7.2 min.", "BoltzTraP2, band interpolation and Boltzmann transport, 3 runs (5 atoms, 10 bands): from 73 s to 2.3 min (both of those: 1,600 irreducible k-points) on 4 vCPUs (AMD EPYC), summing to 5.0 min.", "BoltzTraP2, band interpolation and search for valleys (5 atoms, 10 bands, 317 irreducible k-points): 27 s on 4 vCPUs (AMD EPYC).", "Together these used 3.8 vCPU-hours."]}}